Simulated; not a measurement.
{"material": "amorphous Nb₀.₉In₀.₁O₂.₄ on 4H-SiC", "family": "amorphous insulators on GaN and silicon carbide", "design": {"channel": "4H-SiC", "host": "Nb", "guest": "In", "share": 0.1, "nitrogen": 0}, "what": "one periodic stack of amorphous Nb₀.₉In₀.₁O₂.₄ and 4H-SiC(0001), with two interfaces", "formula": "In3Nb25C120H24O79Si120", "method": "Quenched from the melt with the learned potential PET-MAD, and partly relaxed in r²SCAN with the channel's inner planes held. The barriers use this stack's line-up, HSE06 edges for the channel, and dielectric-dependent PBE0 edges for the vibrating glass. The channel is two mirrored halves, whose backs are capped with hydrogen and face each other across a gap.", "check_against_measurements": {"summary": "Barriers for holes were compared with 18 photoemission values from three groups, mostly of simple oxides on GaN. A change of insulator within one group's values was 0.63 eV off, against 1.03 eV for predicting no change, but among the metal oxides alone it was hardly better than predicting no change. Barriers for electrons failed the same check (1.6 eV off, no better than no change), and oxynitrides, the interface's own dipole and the other properties are unchecked.", "properties": {"barrier for holes": {"bar": "missed, with an error in a change of 0.63 eV, where 0.5 was allowed and predicting no change gives 1.03", "least_change_taken_as_resolved": "0.65 eV"}}, "failed": {"barrier for electrons": "an error in a change of 1.63 eV, against a bar of 0.50 and 1.60 for predicting no change"}}, "known_limit": "Against 12 measured cases on GaN and SiC, ten of this method's conduction edges were within about 0.8 eV, as often high as low. MgO's was about 3 eV too low, and that of an oxide of Al and Ti 1.5 eV too high. So a change in the barrier for electrons between insulators was no better than predicting none.", "caveats": ["By our own rule, a cell is partly crystallised if its cations' strongest Bragg peak is over half a perfect crystal's. Glassy ones have 0.15 to 0.4 of it, and some lie between.", "The hybrid's gaps of these glasses can miss those of real films by about 2 eV either way. Silica's is 9.9 eV against a measured 8.9 (Afanas'ev and Stesmans, 2000), and MgO's barriers on GaN are 2.3 eV for holes and 0.1 for electrons, against a measured 1.2 and 2.8 (Supardan and colleagues, 2019)."], "quench_ps": 14.1, "partly_crystallised": false, "strongest_bragg_peak_of_the_cations": 0.3, "barriers_ev": {"electrons": -0.894, "holes": 2.989}, "r2scan_gap_at_one_k_point_ev": 1.543, "largest_force_left_ev_angstrom": 0.123, "structure_from_learned_potential": {"lattice_angstrom": [[9.228, 5.328, 0.0], [-9.228, 5.328, 0.0], [0.0, 0.0, 47.31]], "sites_fractional": [["Si", 0.0029, 0.5036, 0.5799], ["Si", 0.1628, 0.8322, 0.5798], ["Si", 0.0064, 0.008, 0.581], ["Si", 0.1707, 0.335, 0.5806], ["Si", 0.3368, 0.674, 0.5798], ["Si", 0.3326, 0.1678, 0.5782], ["Si", 0.5052, 0.5038, 0.5801], ["Si", 0.6646, 0.8398, 0.5804], ["Si", 0.4991, 0.0026, 0.5774], ["Si", 0.6617, 0.3324, 0.5797], ["Si", 0.8341, 0.6742, 0.579], ["Si", 0.8327, 0.173, 0.5794], ["C", 0.1679, 0.6685, 0.5661], ["C", 0.3302, 0.9997, 0.5659], ["C", 0.168, 0.1704, 0.5653], ["C", 0.3366, 0.5043, 0.5678], ["C", 0.5006, 0.8367, 0.5648], ["C", 0.4998, 0.3359, 0.5658], ["C", 0.6673, 0.6727, 0.5666], ["C", 0.8358, 0.005, 0.5679], ["C", 0.6665, 0.1705, 0.5652], ["C", 0.8323, 0.5021, 0.5672], ["C", 0.0005, 0.8389, 0.5661], ["C", 0.0035, 0.337, 0.567], ["Si", 0.167, 0.667, 0.5263], ["Si", 0.3321, 0.9994, 0.5261], ["Si", 0.1665, 0.1671, 0.526], ["Si", 0.3339, 0.5006, 0.5269], ["Si", 0.5, 0.8335, 0.5258], ["Si", 0.5, 0.3339, 0.526], ["Si", 0.6666, 0.6679, 0.5264], ["Si", 0.8339, 0.0007, 0.5269], ["Si", 0.6668, 0.1675, 0.5258], ["Si", 0.833, 0.5002, 0.5266], ["Si", 0.0002, 0.8347, 0.5263], ["Si", 0.0009, 0.334, 0.5266], ["C", 0.1667, 0.5, 0.5128], ["C", 0.3333, 0.8333, 0.5128], ["C", 0.1667, 1.0, 0.5128], ["C", 0.3333, 0.3333, 0.5128], ["C", 0.5, 0.6667, 0.5128], ["C", 0.5, 0.1667, 0.5128], ["C", 0.6667, 0.5, 0.5128], ["C", 0.8333, 0.8333, 0.5128], ["C", 0.6667, 1.0, 0.5128], ["C", 0.8333, 0.3333, 0.5128], ["C", 0.0, 0.6667, 0.5128], ["C", 0.0, 0.1667, 0.5128], ["Si", 0.1667, 0.5, 0.4728], ["Si", 0.3333, 0.8333, 0.4728], ["Si", 0.1667, 1.0, 0.4728], ["Si", 0.3333, 0.3333, 0.4728], ["Si", 0.5, 0.6667, 0.4728], ["Si", 0.5, 0.1667, 0.4728], ["Si", 0.6667, 0.5, 0.4728], ["Si", 0.8333, 0.8333, 0.4728], ["Si", 0.6667, 1.0, 0.4728], ["Si", 0.8333, 0.3333, 0.4728], ["Si", 0.0, 0.6667, 0.4728], ["Si", 0.0, 0.1667, 0.4728], ["C", 0.1667, 0.6667, 0.4595], ["C", 0.3333, 0.0, 0.4595], ["C", 0.1667, 0.1667, 0.4595], ["C", 0.3333, 0.5, 0.4595], ["C", 0.5, 0.8333, 0.4595], ["C", 0.5, 0.3333, 0.4595], ["C", 0.6667, 0.6667, 0.4595], ["C", 0.8333, 0.0, 0.4595], ["C", 0.6667, 0.1667, 0.4595], ["C", 0.8333, 0.5, 0.4595], ["C", 0.0, 0.8333, 0.4595], ["C", 0.0, 0.3333, 0.4595], ["Si", 0.1667, 0.6667, 0.4196], ["Si", 0.3333, 0.0, 0.4196], ["Si", 0.1667, 0.1667, 0.4196], ["Si", 0.3333, 0.5, 0.4196], ["Si", 0.5, 0.8333, 0.4196], ["Si", 0.5, 0.3333, 0.4196], ["Si", 0.6667, 0.6667, 0.4196], ["Si", 0.8333, 0.0, 0.4196], ["Si", 0.6667, 0.1667, 0.4196], ["Si", 0.8333, 0.5, 0.4196], ["Si", 0.0, 0.8333, 0.4196], ["Si", 0.0, 0.3333, 0.4196], ["C", 1.0, 0.5, 0.4064], ["C", 0.1667, 0.8333, 0.4064], ["C", 0.0, 0.0, 0.4064], ["C", 0.1667, 0.3333, 0.4064], ["C", 0.3333, 0.6667, 0.4064], ["C", 0.3333, 0.1667, 0.4064], ["C", 0.5, 0.5, 0.4064], ["C", 0.6667, 0.8333, 0.4064], ["C", 0.5, 1.0, 0.4064], ["C", 0.6667, 0.3333, 0.4064], ["C", 0.8333, 0.6667, 0.4064], ["C", 0.8333, 0.1667, 0.4064], ["Si", 1.0, 0.5, 0.3664], ["Si", 0.1667, 0.8333, 0.3664], ["Si", 0.0, 0.0, 0.3664], ["Si", 0.1667, 0.3333, 0.3664], ["Si", 0.3333, 0.6667, 0.3664], ["Si", 0.3333, 0.1667, 0.3664], ["Si", 0.5, 0.5, 0.3664], ["Si", 0.6667, 0.8333, 0.3664], ["Si", 0.5, 1.0, 0.3664], ["Si", 0.6667, 0.3333, 0.3664], ["Si", 0.8333, 0.6667, 0.3664], ["Si", 0.8333, 0.1667, 0.3664], ["C", 0.1667, 0.6667, 0.353], ["C", 0.3333, 0.0, 0.353], ["C", 0.1667, 0.1667, 0.353], ["C", 0.3333, 0.5, 0.353], ["C", 0.5, 0.8333, 0.353], ["C", 0.5, 0.3333, 0.353], ["C", 0.6667, 0.6667, 0.353], ["C", 0.8333, 0.0, 0.353], ["C", 0.6667, 0.1667, 0.353], ["C", 0.8333, 0.5, 0.353], ["C", 0.0, 0.8333, 0.353], ["C", 0.0, 0.3333, 0.353], ["H", 0.1667, 0.6667, 0.3304], ["H", 0.3333, 0.0, 0.3304], ["H", 0.1667, 0.1667, 0.3304], ["H", 0.3333, 0.5, 0.3304], ["H", 0.5, 0.8333, 0.3304], ["H", 0.5, 0.3333, 0.3304], ["H", 0.6667, 0.6667, 0.3304], ["H", 0.8333, 0.0, 0.3304], ["H", 0.6667, 0.1667, 0.3304], ["H", 0.8333, 0.5, 0.3304], ["H", 0.0, 0.8333, 0.3304], ["H", 0.0, 0.3333, 0.3304], ["Si", 0.9957, 0.5001, 0.9989], ["Si", 0.168, 0.8393, 0.9989], ["Si", 0.9976, 0.004, 0.9988], ["Si", 0.1664, 0.3351, 0.9994], ["Si", 0.3336, 0.6693, 0.0001], ["Si", 0.3366, 0.1683, 0.0007], ["Si", 0.4988, 0.5008, 0.9996], ["Si", 0.6634, 0.8337, 0.0], ["Si", 0.498, 0.0001, 0.0004], ["Si", 0.6667, 0.3344, 0.0004], ["Si", 0.8323, 0.6648, 0.9993], ["Si", 0.8295, 0.1669, 0.0002], ["C", 0.1645, 0.6688, 0.012], ["C", 0.333, 0.0006, 0.0139], ["C", 0.1668, 0.1678, 0.0128], ["C", 0.3315, 0.5012, 0.0131], ["C", 0.4989, 0.8349, 0.0141], ["C", 0.5008, 0.3353, 0.0138], ["C", 0.6669, 0.6683, 0.0128], ["C", 0.8313, 0.0007, 0.0131], ["C", 0.6641, 0.1668, 0.0138], ["C", 0.8319, 0.5001, 0.0139], ["C", 0.9989, 0.8359, 0.0118], ["C", 0.9987, 0.334, 0.0126], ["Si", 0.1661, 0.6671, 0.0525], ["Si", 0.3333, 0.9998, 0.0533], ["Si", 0.1666, 0.1668, 0.0528], ["Si", 0.3329, 0.5001, 0.0529], ["Si", 0.4999, 0.8336, 0.0533], ["Si", 0.5003, 0.3338, 0.0532], ["Si", 0.6668, 0.6669, 0.0527], ["Si", 0.833, 1.0, 0.0529], ["Si", 0.6661, 0.1667, 0.0533], ["Si", 0.833, 0.5, 0.0532], ["Si", 0.9998, 0.8339, 0.0524], ["Si", 0.9999, 0.3336, 0.0527], ["C", 0.1667, 0.5, 0.0664], ["C", 0.3333, 0.8333, 0.0664], ["C", 0.1667, 1.0, 0.0664], ["C", 0.3333, 0.3333, 0.0664], ["C", 0.5, 0.6667, 0.0664], ["C", 0.5, 0.1667, 0.0664], ["C", 0.6667, 0.5, 0.0664], ["C", 0.8333, 0.8333, 0.0664], ["C", 0.6667, 1.0, 0.0664], ["C", 0.8333, 0.3333, 0.0664], ["C", 0.0, 0.6667, 0.0664], ["C", 0.0, 0.1667, 0.0664], ["Si", 0.1667, 0.5, 0.1064], ["Si", 0.3333, 0.8333, 0.1064], ["Si", 0.1667, 1.0, 0.1064], ["Si", 0.3333, 0.3333, 0.1064], ["Si", 0.5, 0.6667, 0.1064], ["Si", 0.5, 0.1667, 0.1064], ["Si", 0.6667, 0.5, 0.1064], ["Si", 0.8333, 0.8333, 0.1064], ["Si", 0.6667, 1.0, 0.1064], ["Si", 0.8333, 0.3333, 0.1064], ["Si", 0.0, 0.6667, 0.1064], ["Si", 0.0, 0.1667, 0.1064], ["C", 0.1667, 0.6667, 0.1198], ["C", 0.3333, 0.0, 0.1198], ["C", 0.1667, 0.1667, 0.1198], ["C", 0.3333, 0.5, 0.1198], ["C", 0.5, 0.8333, 0.1198], ["C", 0.5, 0.3333, 0.1198], ["C", 0.6667, 0.6667, 0.1198], ["C", 0.8333, 0.0, 0.1198], ["C", 0.6667, 0.1667, 0.1198], ["C", 0.8333, 0.5, 0.1198], ["C", 0.0, 0.8333, 0.1198], ["C", 0.0, 0.3333, 0.1198], ["Si", 0.1667, 0.6667, 0.1597], ["Si", 0.3333, 0.0, 0.1597], ["Si", 0.1667, 0.1667, 0.1597], ["Si", 0.3333, 0.5, 0.1597], ["Si", 0.5, 0.8333, 0.1597], ["Si", 0.5, 0.3333, 0.1597], ["Si", 0.6667, 0.6667, 0.1597], ["Si", 0.8333, 0.0, 0.1597], ["Si", 0.6667, 0.1667, 0.1597], ["Si", 0.8333, 0.5, 0.1597], ["Si", 0.0, 0.8333, 0.1597], ["Si", 0.0, 0.3333, 0.1597], ["C", 1.0, 0.5, 0.1729], ["C", 0.1667, 0.8333, 0.1729], ["C", 0.0, 0.0, 0.1729], ["C", 0.1667, 0.3333, 0.1729], ["C", 0.3333, 0.6667, 0.1729], ["C", 0.3333, 0.1667, 0.1729], ["C", 0.5, 0.5, 0.1729], ["C", 0.6667, 0.8333, 0.1729], ["C", 0.5, 1.0, 0.1729], ["C", 0.6667, 0.3333, 0.1729], ["C", 0.8333, 0.6667, 0.1729], ["C", 0.8333, 0.1667, 0.1729], ["Si", 1.0, 0.5, 0.2129], ["Si", 0.1667, 0.8333, 0.2129], ["Si", 0.0, 0.0, 0.2129], ["Si", 0.1667, 0.3333, 0.2129], ["Si", 0.3333, 0.6667, 0.2129], ["Si", 0.3333, 0.1667, 0.2129], ["Si", 0.5, 0.5, 0.2129], ["Si", 0.6667, 0.8333, 0.2129], ["Si", 0.5, 1.0, 0.2129], ["Si", 0.6667, 0.3333, 0.2129], ["Si", 0.8333, 0.6667, 0.2129], ["Si", 0.8333, 0.1667, 0.2129], ["C", 0.1667, 0.6667, 0.2262], ["C", 0.3333, 0.0, 0.2262], ["C", 0.1667, 0.1667, 0.2262], ["C", 0.3333, 0.5, 0.2262], ["C", 0.5, 0.8333, 0.2262], ["C", 0.5, 0.3333, 0.2262], ["C", 0.6667, 0.6667, 0.2262], ["C", 0.8333, 0.0, 0.2262], ["C", 0.6667, 0.1667, 0.2262], ["C", 0.8333, 0.5, 0.2262], ["C", 0.0, 0.8333, 0.2262], ["C", 0.0, 0.3333, 0.2262], ["H", 0.1667, 0.6667, 0.2488], ["H", 0.3333, 0.0, 0.2488], ["H", 0.1667, 0.1667, 0.2488], ["H", 0.3333, 0.5, 0.2488], ["H", 0.5, 0.8333, 0.2488], ["H", 0.5, 0.3333, 0.2488], ["H", 0.6667, 0.6667, 0.2488], ["H", 0.8333, 0.0, 0.2488], ["H", 0.6667, 0.1667, 0.2488], ["H", 0.8333, 0.5, 0.2488], ["H", 0.0, 0.8333, 0.2488], ["H", 0.0, 0.3333, 0.2488], ["O", 0.0518, 0.3986, 0.7133], ["O", 0.1848, 0.8703, 0.9645], ["O", 0.8113, 0.1632, 0.9659], ["O", 0.9933, 0.1878, 0.9076], ["Nb", 0.9707, 0.6495, 0.636], ["In", 0.4832, 0.3526, 0.9372], ["O", 0.8367, 0.649, 0.9651], ["Nb", 0.396, 0.1807, 0.7854], ["Nb", 0.1701, 0.7378, 0.891], ["O", 0.3889, 0.3328, 0.6578], ["O", 0.6646, 0.4081, 0.7278], ["Nb", 0.2315, 0.9027, 0.6849], ["O", 0.5962, 0.587, 0.7643], ["O", 0.8911, 0.305, 0.6684], ["O", 0.3361, 0.8082, 0.8565], ["O", 0.822, 0.1952, 0.6134], ["O", 0.2048, 0.0393, 0.6656], ["O", 0.3418, 0.7815, 0.8036], ["O", 0.2329, 0.1672, 0.7672], ["O", 0.6393, 0.3151, 0.6147], ["Nb", 0.5842, 0.2032, 0.7124], ["O", 0.4945, 0.4976, 0.9661], ["O", 0.481, 0.672, 0.9137], ["O", 0.652, 0.6037, 0.672], ["O", 0.9225, 0.9334, 0.7731], ["O", 0.937, 0.4189, 0.8295], ["O", 0.7983, 0.4818, 0.6507], ["O", 0.2045, 0.9222, 0.8966], ["O", 0.7781, 0.7859, 0.82], ["O", 0.5962, 0.2743, 0.6747], ["O", 0.8187, 0.9707, 0.6911], ["In", 0.6179, 0.5611, 0.8129], ["O", 0.6376, 0.0562, 0.6573], ["O", 0.4689, 0.6343, 0.8054], ["In", 0.0151, 0.2908, 0.8445], ["O", 0.0071, 0.5145, 0.6147], ["O", 0.9775, 0.4981, 0.965], ["O", 0.6329, 0.8811, 0.7754], ["O", 0.6823, 0.4909, 0.9192], ["O", 0.2904, 0.5999, 0.7555], ["Nb", 0.0661, 0.0352, 0.7457], ["O", 0.3367, 0.834, 0.9207], ["O", 0.0605, 0.7427, 0.8014], ["O", 0.8419, 0.6869, 0.614], ["O", 0.6713, 0.3315, 0.9654], ["O", 0.3522, 0.1674, 0.9665], ["O", 0.2024, 0.5702, 0.8962], ["O", 0.9962, 0.6426, 0.9106], ["O", 0.5524, 0.7393, 0.724], ["O", 0.9259, 0.1175, 0.8191], ["O", 0.1333, 0.8052, 0.6136], ["O", 0.6456, 0.8327, 0.9657], ["Nb", 0.3335, 0.511, 0.8875], ["O", 0.1591, 0.3275, 0.9648], ["O", 0.3267, 0.1669, 0.6126], ["Nb", 0.9349, 0.1923, 0.6936], ["O", 0.6372, 0.9326, 0.8308], ["O", 0.4992, 0.0028, 0.6116], ["Nb", 0.197, 0.179, 0.6392], ["O", 0.7305, 0.1678, 0.7147], ["Nb", 0.5829, 0.4415, 0.6481], ["Nb", 0.7778, 0.5748, 0.7468], ["O", 0.5329, 0.5048, 0.6145], ["Nb", 0.4684, 0.7655, 0.8345], ["O", 0.1153, 0.9347, 0.7222], ["Nb", 0.4973, 0.8053, 0.9389], ["Nb", 0.3051, 0.9994, 0.9346], ["O", 0.2122, 0.7244, 0.709], ["O", 0.2058, 0.1022, 0.9238], ["Nb", 0.494, 0.8587, 0.6375], ["O", 0.0695, 0.7075, 0.8525], ["O", 0.4044, 0.0343, 0.7079], ["Nb", 0.2269, 0.8345, 0.8228], ["O", 0.511, 0.1749, 0.758], ["O", 0.7968, 0.7197, 0.7231], ["O", 0.4963, 0.0002, 0.9653], ["O", 0.01, 0.153, 0.7293], ["O", 0.991, 0.0231, 0.9644], ["O", 0.1816, 0.3224, 0.615], ["O", 0.3264, 0.3733, 0.9119], ["Nb", 0.4978, 0.6924, 0.7622], ["O", 0.0417, 0.744, 0.6703], ["Nb", 0.6804, 0.7744, 0.6933], ["Nb", 0.9063, 0.5726, 0.8243], ["O", 0.2194, 0.3951, 0.8561], ["Nb", 0.0911, 0.1763, 0.9363], ["Nb", 0.1272, 0.5711, 0.7318], ["O", 0.34, 0.8665, 0.6598], ["Nb", 0.8465, 0.5202, 0.9368], ["O", 0.9642, 0.583, 0.7453], ["O", 0.036, 0.0323, 0.6155], ["O", 0.8101, 0.3289, 0.9193], ["O", 0.5437, 0.7761, 0.6691], ["O", 0.6354, 0.9927, 0.9195], ["O", 0.3127, 0.0334, 0.8144], ["Nb", 0.7342, 0.2404, 0.6438], ["O", 0.3538, 0.7001, 0.6144], ["O", 0.4855, 0.6411, 0.8605], ["O", 0.7911, 0.5454, 0.7893], ["O", 0.4797, 0.3436, 0.806], ["Nb", 0.7949, 0.9411, 0.8022], ["O", 0.7492, 0.5386, 0.8445], ["O", 0.073, 0.2012, 0.6703], ["Nb", 0.6802, 0.1642, 0.9376], ["O", 0.4939, 0.1574, 0.9229], ["O", 0.3495, 0.6854, 0.966], ["O", 0.6456, 0.8483, 0.6145]]}, "structure_after_r2scan": {"lattice_angstrom": [[9.228, 5.328, 0.0], [-9.228, 5.328, 0.0], [0.0, 0.0, 47.31]], "sites_fractional": [["Si", 0.0036, 0.5001, 0.5794], ["Si", 0.1629, 0.8283, 0.5796], ["Si", 0.0063, 0.0039, 0.5805], ["Si", 0.1714, 0.3313, 0.5807], ["Si", 0.3379, 0.6708, 0.5799], ["Si", 0.3333, 0.1642, 0.5778], ["Si", 0.5056, 0.5001, 0.5801], ["Si", 0.6656, 0.8362, 0.5802], ["Si", 0.4989, 0.9982, 0.5776], ["Si", 0.6625, 0.3288, 0.5796], ["Si", 0.8343, 0.6696, 0.5792], ["Si", 0.8332, 0.1696, 0.579], ["C", 0.169, 0.6657, 0.5661], ["C", 0.3307, 0.9963, 0.566], ["C", 0.1685, 0.1673, 0.5653], ["C", 0.337, 0.5012, 0.5681], ["C", 0.5014, 0.8336, 0.5649], ["C", 0.5004, 0.3329, 0.5659], ["C", 0.6679, 0.6693, 0.5668], ["C", 0.8362, 0.002, 0.5678], ["C", 0.6663, 0.1667, 0.5654], ["C", 0.8329, 0.4989, 0.5672], ["C", 0.0003, 0.8352, 0.5662], ["C", 0.0042, 0.3337, 0.567], ["Si", 0.1674, 0.6666, 0.5262], ["Si", 0.3321, 0.9986, 0.526], ["Si", 0.1665, 0.1666, 0.5259], ["Si", 0.3339, 0.5001, 0.5269], ["Si", 0.5001, 0.833, 0.5257], ["Si", 0.5002, 0.3334, 0.526], ["Si", 0.6667, 0.6673, 0.5264], ["Si", 0.8339, 0.0001, 0.5268], ["Si", 0.6666, 0.1668, 0.5258], ["Si", 0.833, 0.4995, 0.5265], ["Si", 0.0001, 0.8341, 0.5263], ["Si", 0.0012, 0.3335, 0.5265], ["C", 0.1667, 0.5, 0.5128], ["C", 0.3333, 0.8333, 0.5128], ["C", 0.1667, 1.0, 0.5128], ["C", 0.3333, 0.3333, 0.5128], ["C", 0.5, 0.6667, 0.5128], ["C", 0.5, 0.1667, 0.5128], ["C", 0.6667, 0.5, 0.5128], ["C", 0.8333, 0.8333, 0.5128], ["C", 0.6667, 1.0, 0.5128], ["C", 0.8333, 0.3333, 0.5128], ["C", 0.0, 0.6667, 0.5128], ["C", 0.0, 0.1667, 0.5128], ["Si", 0.1667, 0.5, 0.4728], ["Si", 0.3333, 0.8333, 0.4728], ["Si", 0.1667, 1.0, 0.4728], ["Si", 0.3333, 0.3333, 0.4728], ["Si", 0.5, 0.6667, 0.4728], ["Si", 0.5, 0.1667, 0.4728], ["Si", 0.6667, 0.5, 0.4728], ["Si", 0.8333, 0.8333, 0.4728], ["Si", 0.6667, 1.0, 0.4728], ["Si", 0.8333, 0.3333, 0.4728], ["Si", 0.0, 0.6667, 0.4728], ["Si", 0.0, 0.1667, 0.4728], ["C", 0.1667, 0.6667, 0.4595], ["C", 0.3333, 0.0, 0.4595], ["C", 0.1667, 0.1667, 0.4595], ["C", 0.3333, 0.5, 0.4595], ["C", 0.5, 0.8333, 0.4595], ["C", 0.5, 0.3333, 0.4595], ["C", 0.6667, 0.6667, 0.4595], ["C", 0.8333, 0.0, 0.4595], ["C", 0.6667, 0.1667, 0.4595], ["C", 0.8333, 0.5, 0.4595], ["C", 0.0, 0.8333, 0.4595], ["C", 0.0, 0.3333, 0.4595], ["Si", 0.1667, 0.6667, 0.4196], ["Si", 0.3333, 0.0, 0.4196], ["Si", 0.1667, 0.1667, 0.4196], ["Si", 0.3333, 0.5, 0.4196], ["Si", 0.5, 0.8333, 0.4196], ["Si", 0.5, 0.3333, 0.4196], ["Si", 0.6667, 0.6667, 0.4196], ["Si", 0.8333, 0.0, 0.4196], ["Si", 0.6667, 0.1667, 0.4196], ["Si", 0.8333, 0.5, 0.4196], ["Si", 0.0, 0.8333, 0.4196], ["Si", 0.0, 0.3333, 0.4196], ["C", 1.0, 0.5, 0.4064], ["C", 0.1667, 0.8333, 0.4064], ["C", 0.0, 0.0, 0.4064], ["C", 0.1667, 0.3333, 0.4064], ["C", 0.3333, 0.6667, 0.4064], ["C", 0.3333, 0.1667, 0.4064], ["C", 0.5, 0.5, 0.4064], ["C", 0.6667, 0.8333, 0.4064], ["C", 0.5, 1.0, 0.4064], ["C", 0.6667, 0.3333, 0.4064], ["C", 0.8333, 0.6667, 0.4064], ["C", 0.8333, 0.1667, 0.4064], ["Si", 1.0, 0.5, 0.3664], ["Si", 0.1667, 0.8333, 0.3664], ["Si", 0.0, 0.0, 0.3664], ["Si", 0.1667, 0.3333, 0.3664], ["Si", 0.3333, 0.6667, 0.3664], ["Si", 0.3333, 0.1667, 0.3664], ["Si", 0.5, 0.5, 0.3664], ["Si", 0.6667, 0.8333, 0.3664], ["Si", 0.5, 1.0, 0.3664], ["Si", 0.6667, 0.3333, 0.3664], ["Si", 0.8333, 0.6667, 0.3664], ["Si", 0.8333, 0.1667, 0.3664], ["C", 0.1667, 0.6667, 0.353], ["C", 0.3333, 0.0, 0.353], ["C", 0.1667, 0.1667, 0.353], ["C", 0.3333, 0.5, 0.353], ["C", 0.5, 0.8333, 0.353], ["C", 0.5, 0.3333, 0.353], ["C", 0.6667, 0.6667, 0.353], ["C", 0.8333, 0.0, 0.353], ["C", 0.6667, 0.1667, 0.353], ["C", 0.8333, 0.5, 0.353], ["C", 0.0, 0.8333, 0.353], ["C", 0.0, 0.3333, 0.353], ["H", 0.1667, 0.6667, 0.3304], ["H", 0.3333, 0.0, 0.3304], ["H", 0.1667, 0.1667, 0.3304], ["H", 0.3333, 0.5, 0.3304], ["H", 0.5, 0.8333, 0.3304], ["H", 0.5, 0.3333, 0.3304], ["H", 0.6667, 0.6667, 0.3304], ["H", 0.8333, 0.0, 0.3304], ["H", 0.6667, 0.1667, 0.3304], ["H", 0.8333, 0.5, 0.3304], ["H", 0.0, 0.8333, 0.3304], ["H", 0.0, 0.3333, 0.3304], ["Si", 0.9952, 0.4978, 0.9989], ["Si", 0.1678, 0.8368, 0.9989], ["Si", 0.9983, 0.0033, 0.9989], ["Si", 0.1652, 0.332, 0.9993], ["Si", 0.333, 0.6671, 0.0006], ["Si", 0.3326, 0.1656, 0.0001], ["Si", 0.4985, 0.4999, 0.9997], ["Si", 0.6638, 0.8319, 0.0005], ["Si", 0.4972, 0.998, 0.0005], ["Si", 0.6657, 0.3321, 0.0006], ["Si", 0.8323, 0.6632, 0.9991], ["Si", 0.8288, 0.1649, 0.0004], ["C", 0.164, 0.6668, 0.0118], ["C", 0.3323, 0.9997, 0.0134], ["C", 0.166, 0.1663, 0.0129], ["C", 0.3306, 0.499, 0.013], ["C", 0.4988, 0.8334, 0.014], ["C", 0.4989, 0.3324, 0.0131], ["C", 0.6673, 0.6667, 0.0127], ["C", 0.8315, 0.9994, 0.0129], ["C", 0.6635, 0.1651, 0.0137], ["C", 0.8314, 0.4985, 0.0136], ["C", 0.9988, 0.8346, 0.0113], ["C", 0.9983, 0.3323, 0.0123], ["Si", 0.1659, 0.6666, 0.0526], ["Si", 0.3331, 0.9999, 0.0532], ["Si", 0.1666, 0.1666, 0.053], ["Si", 0.3325, 0.4995, 0.0529], ["Si", 0.4998, 0.8334, 0.0535], ["Si", 0.4998, 0.3331, 0.0531], ["Si", 0.667, 0.6666, 0.0528], ["Si", 0.8331, 0.9997, 0.053], ["Si", 0.6659, 0.1663, 0.0534], ["Si", 0.8328, 0.4997, 0.0532], ["Si", 0.9997, 0.8336, 0.0524], ["Si", 0.9998, 0.3333, 0.0527], ["C", 0.1667, 0.5, 0.0664], ["C", 0.3333, 0.8333, 0.0664], ["C", 0.1667, 1.0, 0.0664], ["C", 0.3333, 0.3333, 0.0664], ["C", 0.5, 0.6667, 0.0664], ["C", 0.5, 0.1667, 0.0664], ["C", 0.6667, 0.5, 0.0664], ["C", 0.8333, 0.8333, 0.0664], ["C", 0.6667, 1.0, 0.0664], ["C", 0.8333, 0.3333, 0.0664], ["C", 0.0, 0.6667, 0.0664], ["C", 0.0, 0.1667, 0.0664], ["Si", 0.1667, 0.5, 0.1064], ["Si", 0.3333, 0.8333, 0.1064], ["Si", 0.1667, 1.0, 0.1064], ["Si", 0.3333, 0.3333, 0.1064], ["Si", 0.5, 0.6667, 0.1064], ["Si", 0.5, 0.1667, 0.1064], ["Si", 0.6667, 0.5, 0.1064], ["Si", 0.8333, 0.8333, 0.1064], ["Si", 0.6667, 1.0, 0.1064], ["Si", 0.8333, 0.3333, 0.1064], ["Si", 0.0, 0.6667, 0.1064], ["Si", 0.0, 0.1667, 0.1064], ["C", 0.1667, 0.6667, 0.1198], ["C", 0.3333, 0.0, 0.1198], ["C", 0.1667, 0.1667, 0.1198], ["C", 0.3333, 0.5, 0.1198], ["C", 0.5, 0.8333, 0.1198], ["C", 0.5, 0.3333, 0.1198], ["C", 0.6667, 0.6667, 0.1198], ["C", 0.8333, 0.0, 0.1198], ["C", 0.6667, 0.1667, 0.1198], ["C", 0.8333, 0.5, 0.1198], ["C", 0.0, 0.8333, 0.1198], ["C", 0.0, 0.3333, 0.1198], ["Si", 0.1667, 0.6667, 0.1597], ["Si", 0.3333, 0.0, 0.1597], ["Si", 0.1667, 0.1667, 0.1597], ["Si", 0.3333, 0.5, 0.1597], ["Si", 0.5, 0.8333, 0.1597], ["Si", 0.5, 0.3333, 0.1597], ["Si", 0.6667, 0.6667, 0.1597], ["Si", 0.8333, 0.0, 0.1597], ["Si", 0.6667, 0.1667, 0.1597], ["Si", 0.8333, 0.5, 0.1597], ["Si", 0.0, 0.8333, 0.1597], ["Si", 0.0, 0.3333, 0.1597], ["C", 1.0, 0.5, 0.1729], ["C", 0.1667, 0.8333, 0.1729], ["C", 0.0, 0.0, 0.1729], ["C", 0.1667, 0.3333, 0.1729], ["C", 0.3333, 0.6667, 0.1729], ["C", 0.3333, 0.1667, 0.1729], ["C", 0.5, 0.5, 0.1729], ["C", 0.6667, 0.8333, 0.1729], ["C", 0.5, 1.0, 0.1729], ["C", 0.6667, 0.3333, 0.1729], ["C", 0.8333, 0.6667, 0.1729], ["C", 0.8333, 0.1667, 0.1729], ["Si", 1.0, 0.5, 0.2129], ["Si", 0.1667, 0.8333, 0.2129], ["Si", 0.0, 0.0, 0.2129], ["Si", 0.1667, 0.3333, 0.2129], ["Si", 0.3333, 0.6667, 0.2129], ["Si", 0.3333, 0.1667, 0.2129], ["Si", 0.5, 0.5, 0.2129], ["Si", 0.6667, 0.8333, 0.2129], ["Si", 0.5, 1.0, 0.2129], ["Si", 0.6667, 0.3333, 0.2129], ["Si", 0.8333, 0.6667, 0.2129], ["Si", 0.8333, 0.1667, 0.2129], ["C", 0.1667, 0.6667, 0.2262], ["C", 0.3333, 0.0, 0.2262], ["C", 0.1667, 0.1667, 0.2262], ["C", 0.3333, 0.5, 0.2262], ["C", 0.5, 0.8333, 0.2262], ["C", 0.5, 0.3333, 0.2262], ["C", 0.6667, 0.6667, 0.2262], ["C", 0.8333, 0.0, 0.2262], ["C", 0.6667, 0.1667, 0.2262], ["C", 0.8333, 0.5, 0.2262], ["C", 0.0, 0.8333, 0.2262], ["C", 0.0, 0.3333, 0.2262], ["H", 0.1667, 0.6667, 0.2488], ["H", 0.3333, 0.0, 0.2488], ["H", 0.1667, 0.1667, 0.2488], ["H", 0.3333, 0.5, 0.2488], ["H", 0.5, 0.8333, 0.2488], ["H", 0.5, 0.3333, 0.2488], ["H", 0.6667, 0.6667, 0.2488], ["H", 0.8333, 0.0, 0.2488], ["H", 0.6667, 0.1667, 0.2488], ["H", 0.8333, 0.5, 0.2488], ["H", 0.0, 0.8333, 0.2488], ["H", 0.0, 0.3333, 0.2488], ["O", 0.0711, 0.3788, 0.7133], ["O", 0.1855, 0.862, 0.964], ["O", 0.8072, 0.158, 0.9659], ["O", 0.0061, 0.1821, 0.9051], ["Nb", 0.9734, 0.6409, 0.6357], ["In", 0.4948, 0.3487, 0.9402], ["O", 0.8391, 0.6464, 0.9645], ["Nb", 0.4042, 0.1391, 0.7832], ["Nb", 0.1761, 0.7222, 0.8897], ["O", 0.394, 0.3207, 0.6576], ["O", 0.6686, 0.3824, 0.7283], ["Nb", 0.2315, 0.8888, 0.6848], ["O", 0.6111, 0.5626, 0.7658], ["O", 0.8999, 0.2914, 0.6686], ["O", 0.3413, 0.7613, 0.8544], ["O", 0.8244, 0.1895, 0.6132], ["O", 0.2099, 0.0243, 0.6644], ["O", 0.3878, 0.7514, 0.8025], ["O", 0.2562, 0.1495, 0.7633], ["O", 0.6415, 0.3096, 0.6149], ["Nb", 0.5924, 0.1844, 0.7115], ["O", 0.4975, 0.4995, 0.9661], ["O", 0.4788, 0.6551, 0.9161], ["O", 0.6554, 0.5926, 0.6721], ["O", 0.9555, 0.9214, 0.7774], ["O", 0.9468, 0.359, 0.8373], ["O", 0.8038, 0.47, 0.6511], ["O", 0.2302, 0.9122, 0.8908], ["O", 0.8036, 0.7408, 0.8224], ["O", 0.6038, 0.2636, 0.6748], ["O", 0.8257, 0.9523, 0.6921], ["In", 0.6384, 0.5143, 0.8123], ["O", 0.6406, 0.0502, 0.6568], ["O", 0.4898, 0.5895, 0.809], ["In", 0.0087, 0.2263, 0.8612], ["O", 0.0078, 0.5068, 0.6144], ["O", 0.976, 0.4929, 0.9647], ["O", 0.6652, 0.8513, 0.7808], ["O", 0.6857, 0.4856, 0.9189], ["O", 0.3095, 0.5829, 0.7557], ["Nb", 0.076, 0.0153, 0.7463], ["O", 0.3344, 0.8188, 0.9211], ["O", 0.0922, 0.6403, 0.798], ["O", 0.841, 0.6751, 0.6143], ["O", 0.6678, 0.3263, 0.9652], ["O", 0.3339, 0.1617, 0.9649], ["O", 0.2022, 0.5517, 0.8974], ["O", 0.0047, 0.6437, 0.9103], ["O", 0.5712, 0.729, 0.7282], ["O", 0.946, 0.0659, 0.8311], ["O", 0.1316, 0.7977, 0.6136], ["O", 0.6487, 0.8303, 0.9658], ["Nb", 0.3299, 0.4842, 0.8918], ["O", 0.1576, 0.3177, 0.9644], ["O", 0.3276, 0.1593, 0.6123], ["Nb", 0.9435, 0.1812, 0.6949], ["O", 0.6599, 0.8845, 0.8363], ["O", 0.497, 0.9924, 0.6119], ["Nb", 0.1965, 0.1679, 0.6383], ["O", 0.7402, 0.1474, 0.7133], ["Nb", 0.5853, 0.4317, 0.6475], ["Nb", 0.791, 0.5488, 0.7471], ["O", 0.5337, 0.4977, 0.6146], ["Nb", 0.4879, 0.72, 0.8376], ["O", 0.1189, 0.9122, 0.7218], ["Nb", 0.4984, 0.7962, 0.9398], ["Nb", 0.3036, 0.984, 0.9337], ["O", 0.2247, 0.7061, 0.7095], ["O", 0.1752, 0.0496, 0.9218], ["Nb", 0.4997, 0.8527, 0.6378], ["O", 0.0771, 0.6728, 0.8498], ["O", 0.4082, 0.0234, 0.7071], ["Nb", 0.2429, 0.7757, 0.8188], ["O", 0.5264, 0.1405, 0.757], ["O", 0.8042, 0.6934, 0.7244], ["O", 0.4939, 0.9953, 0.965], ["O", 0.0092, 0.1264, 0.7308], ["O", 0.999, 0.0263, 0.9641], ["O", 0.183, 0.3137, 0.6152], ["O", 0.3117, 0.3385, 0.917], ["Nb", 0.5163, 0.673, 0.7664], ["O", 0.0455, 0.7281, 0.6707], ["Nb", 0.6829, 0.7605, 0.6947], ["Nb", 0.923, 0.5099, 0.8263], ["O", 0.2258, 0.367, 0.8612], ["Nb", 0.1082, 0.1704, 0.936], ["Nb", 0.1467, 0.5543, 0.7321], ["O", 0.3426, 0.8502, 0.6603], ["Nb", 0.8521, 0.5198, 0.9367], ["O", 0.9753, 0.5569, 0.7431], ["O", 0.0364, 0.0248, 0.6152], ["O", 0.809, 0.3218, 0.9192], ["O", 0.552, 0.7714, 0.6708], ["O", 0.6336, 0.9858, 0.9195], ["O", 0.3003, 0.9649, 0.8059], ["Nb", 0.7438, 0.2378, 0.644], ["O", 0.3577, 0.6949, 0.6145], ["O", 0.4904, 0.598, 0.8653], ["O", 0.8117, 0.5106, 0.7892], ["O", 0.4925, 0.2937, 0.806], ["Nb", 0.8255, 0.9064, 0.8089], ["O", 0.7591, 0.4759, 0.8436], ["O", 0.0757, 0.1828, 0.6707], ["Nb", 0.6786, 0.1573, 0.9378], ["O", 0.4886, 0.1487, 0.9231], ["O", 0.3495, 0.681, 0.9663], ["O", 0.6488, 0.8434, 0.6145]]}, "definitions": "The barrier for holes is the channel's valence edge less the insulator's, and that for electrons is the insulator's conduction edge less the channel's. By our own rule, the glass's valence edge passes over one filled level for every 20 anions, which in oxides usually puts it 0.2 to 0.7 eV under the highest, and with nitrogen can put it further. Its conduction edge passes over up to as many empty levels that are spread over fewer than ten atoms.", "run_times": ["r²SCAN and HSE06 on the channel's crystal (8 atoms): 8 s on 16 vCPUs (Intel Xeon).", "melt, quench and vibrations of the glass with PET-MAD, 6 runs (102 atoms): 1,873 to 2,025 s each on 4 vCPUs (AMD EPYC).", "r²SCAN relaxation of the glass in the DFT code, 6 runs (102 atoms): 203 to 1,631 s each on 16 vCPUs (Intel Xeon).", "levels of the glass in the DFT code, once with HSE06 and twice with dielectric-dependent PBE0, 6 runs (102 atoms): 338 to 811 s each on 16 vCPUs (AMD EPYC, Intel Xeon).", "melt and quench of the insulator on the channel with PET-MAD, 10 runs (275 atoms): 1,117 to 1,747 s each on 16 vCPUs (AMD EPYC, Intel Xeon).", "r²SCAN relaxation of the stack in the DFT code, 10 runs (371 atoms): 229 to 821 s each on 16 vCPUs (AMD EPYC, Intel Xeon)."]}